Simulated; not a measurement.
{"formula": "Na4Cd3Se5", "space_group": "Pnma", "property": "refractive index and optical absorption", "method": {"name": "r²SCAN+rVV10 by independent particles, moved to HSE06's gap, without excitons, local fields, phonons or spin–orbit coupling", "program": "dft", "known_error": "In our tests on 54 crystals with direct gaps over 1.2 eV, it missed the refractive index measured below the gap by 3% on average, while Abbe numbers were about a quarter too high, and absorption near the edge was often only half the measured."}, "notes": ["The onsets share the error of HSE06's gap. In our tests on 150 semiconductors to which it gave 1 to 4 eV, HSE06 missed the measured gap by 0.3 eV on average, and was up to about 1 eV too narrow in ionic ones.", "The remaining notes are on the crystal's structure and ground state.", "The gap in r²SCAN+rVV10 is typically 20 to 30% too narrow, by our tests."], "caution": "Some of these results are doubtful; see the notes after them.", "values": {"refractive_index_at_long_wavelengths": 2.32, "electronic_permittivity": 5.37, "refractive_index_at_589_nm": 2.6, "refractive_index_at_589_nm_by_polarisation": {"along a": 2.61, "along b": 2.61, "along c": 2.58}, "birefringence_at_long_wavelengths": 0.02, "birefringence_at_589_nm": 0.034, "abbe_number": null, "onset_of_direct_absorption_at_1_per_μm_eV": 2.07, "onset_above_band_gap_eV": 0.04, "onset_of_direct_absorption_at_10_per_μm_eV": 3.26, "direct_absorption_at_589_nm_per_μm": 1.4, "efficiency_of_an_ideal_solar_cell_0.5_μm_thick_by_direct_absorption_percent": 20.5}, "structure": {"cell": {"a": 13.96, "b": 4.247, "c": 20.118}, "sites": [["Na", "4c", 0.0041, 0.25, 0.2311], ["Na", "4c", 0.0068, 0.25, 0.5824], ["Na", "4c", 0.1138, 0.25, 0.0514], ["Na", "4c", 0.2777, 0.25, 0.1664], ["Cd", "4c", 0.0748, 0.25, 0.8705], ["Cd", "4c", 0.2063, 0.25, 0.4648], ["Cd", "4c", 0.3148, 0.25, 0.7832], ["Se", "4c", 0.1157, 0.25, 0.3481], ["Se", "4c", 0.1351, 0.25, 0.7464], ["Se", "4c", 0.3548, 0.25, 0.0318], ["Se", "4c", 0.3828, 0.25, 0.6556], ["Se", "4c", 0.3945, 0.25, 0.4464]], "relaxed_in": "r²SCAN+rVV10", "starting_structure": "a calculated one from the Materials Project"}, "ground_state": {"method": "r²SCAN+rVV10", "program": "dft", "energy_above_hull_meV_per_atom": 0, "magnetic_order": "none"}, "notes_on_the_results": {"notes": ["Every transition is moved up by 0.41 eV, which makes the least direct gap 2.02 eV, as in HSE06. That is also its band gap.", "The transition across r²SCAN+rVV10's least direct gap, at Γ, is allowed: its Kane energy 2|p|²/m is 4.78 eV, as a mean over polarisations (7.6 along a, 6.7 along b and 0.00 along c). That is summed over the 2 transitions within about 0.03 eV of the lowest. Another strong transition lies only 0.14 eV higher, and isn't counted.", "Some polarisation reaches 1 per μm at 2.04 eV, and at 2.19 eV all of them do, a spread of 0.14 eV. By axis, it is first reached at 2.04 eV along a, 2.05 eV along b and 2.19 eV along c.", "Up to 9 eV, the mean ε₂, smoothed by 0.1 eV, has peaks of 7.1 at 5.2 eV and 7.4 at 7.2 eV.", "Light of 589 nm lies above the direct gap, so the index there is the real part of a complex one, which we haven't tested and which can change fast with the wavelength. The mean index rises by 0.1011 from 656 to 486 nm, for an Abbe number of 15.8, which doesn't count, since the crystal absorbs at or near those wavelengths.", "Sunlight (AM1.5G) offers 14.1 mA/cm² above the band gap of 2.02 eV, of which a film 500 nm thick on a mirror, with no reflection at its front, absorbs 13.0. With only the radiative loss of a perfect absorber with that gap, a film's efficiency would be 20.5%.", "Spin–orbit coupling, which is left out, narrows the least direct gap by 0.11 eV, and may move the onsets by as much."]}, "run_times": {"this_property": ["HSE06 single point with band energies (48 atoms, 4 k-points, bands at 5 k-points): 3.3 min on 32 vCPUs (Intel Xeon).", "r²SCAN+rVV10 single point with independent-particle optics (48 atoms, 20 k-points, 10-point k-mesh for the optics, 568 bands, k·p interpolation between the k-points): 4.1 min on 16 vCPUs (Intel Xeon).", "r²SCAN+rVV10 single point with independent-particle optics (48 atoms, 20 k-points, 1 k-point for the optics, 82 empty bands): 2.0 min on 16 vCPUs (Intel Xeon).", "Together these used 3.4 vCPU-hours."]}}